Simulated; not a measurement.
{"formula": "ZrO2", "space_group": "P4_2/nmc", "property": "core-level binding energy in X-ray photoemission", "of": {"line": "Zr 3d5/2"}, "method": {"name": "HSE06 without the valence electrons' spin–orbit coupling, with a core electron taken out of one atom in a supercell of 48 atoms, and the valence electrons relaxed (ΔSCF)", "program": "dft", "known_error": "In our tests without moments, this calculation in HSE06 put 15 measured lines of elements past Ti too low by 0.4 to 2.8 eV, so only differences between one element's crystals should be set against measurements."}, "notes": ["The hole leaves the supercell charged. The DFT code adds 0.50 eV for its periodic images, with the electrons' permittivity of 4.7 to 5.3 that it gives in r²SCAN.", "Counted from the valence band's top, an energy tells as much of that top as of the atom's charge, and a spectrum that is counted from the Fermi level would lie higher.", "The energies are the calculation's own, with no measured line to set their scale. In the supercell, the DFT code's search for a lower state of the electrons was off. Satellites, vibrations and surfaces are left out.", "The remaining notes are on the crystal's structure and ground state.", "The gap in r²SCAN is typically 20 to 30% too narrow, by our tests."], "structure": {"origin_choice": 2, "cell": {"a": 3.601, "c": 5.228}, "sites": [["Zr", "2a", 0.75, 0.25, 0.75], ["O", "4d", 0.25, 0.25, 0.0532]], "relaxed_in": "r²SCAN", "starting_structure": "a calculated one from the Materials Project"}, "values": {"binding_energy_from_the_valence_band_top_eV": 177.94, "counted_from": "the valence band's top"}, "ground_state": {"method": "r²SCAN", "program": "dft", "energy_above_hull_meV_per_atom": 27, "magnetic_order": "none"}, "notes_on_the_results": {"notes": ["The same calculation in plain r²SCAN gives 179.81 eV. Part of that difference is the core's own, and alike in all of the element's crystals.", "The remaining notes are on the crystal's structure and ground state.", "The crystal lies 27 meV per atom above another structure of this formula, a measured one (COD 2300296) in space group P2_1/c."]}, "run_times": {"this_property": ["HSE06 single point (6 atoms, 64 k-points): 5 s on 16 vCPUs (AMD EPYC).", "r²SCAN DFPT permittivity and Born charges with their ground state (6 atoms, 150 k-points, further k-points of its own for the field's response): 7 s on 4 vCPUs (AMD EPYC).", "pydefect, image-charge correction: 2 s on 4 vCPUs (AMD EPYC).", "HSE06 ΔSCF core-level binding energy from a ground state and a spin-polarised core-hole run (48 atoms, 2×2×2 k-mesh): 3.8 min on 16 vCPUs (AMD EPYC).", "r²SCAN single point (6 atoms, 64 k-points): 5 s on 4 vCPUs (AMD EPYC).", "r²SCAN ΔSCF core-level binding energy from a ground state and a spin-polarised core-hole run (48 atoms, 2×2×2 k-mesh): 25 s on 16 vCPUs (Intel Xeon).", "Together these used 70 vCPU-minutes."]}}